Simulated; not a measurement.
{"formula": "KCaCrCl6", "space_group": "P-31c", "property": "magnetic ordering temperature, exchange couplings and magnons", "method": {"name": "r²SCAN+U+rVV10 (U = 1 eV on Cr) fit to collinear orders' energies, with a classical Monte Carlo", "program": "The DFT code and UppASD 6.0.2", "known_error": "On oxides and fluorides with a U it was mostly too low, and came within a quarter of the measured ordering temperature for 7 of 9 in our first test but only 1 of 11 in a second, where it gave 0.1 to 2 times the measured one, and it was far too high for a ferromagnetic iodide."}, "notes": ["These values belong to the calculated collinear order, which may well not be the real one, and another order would have others.", "The couplings are from the energies of collinear orders, with the relaxed crystal held. 9 runs were made, in cells of up to 36 atoms. The k-meshes have 12 to 32 points.", "The Curie–Weiss temperature is much rougher than an ordering temperature, and can have the wrong sign where couplings compete.", "A coupling's neighbours are the number of such pairs that an atom of its first site has, on average.", "With the same couplings, quantum spins S would have mean-field and Curie–Weiss temperatures (S + 1)/S times as large as these classical ones.", "With a U the couplings and magnons may still be too strong. Classical spins order too low, which can hide that in the temperature.", "The remaining notes are on the crystal's structure and ground state.", "In our tests on five chlorides and bromides, the gap in r²SCAN with a U was up to 1.5 eV too narrow.", "r²SCAN+U+rVV10 can choose the wrong magnetic order, or give one to a crystal that really has none."], "caution": "The crystal's structure or ground state is in some doubt; see the notes after the results.", "values": {"curie_temperature_K": 1.0, "mean_field_temperature_K": 1.3, "curie_weiss_temperature_K": 1.3, "model_keeps_the_order": true, "magnon_bandwidth_meV": 0.29, "spin_wave_stiffness_meV_Å2": 1.8, "exchange_stiffness_pJ_per_m": 0.01, "mean_spins_with_what_they_induce_μB": {"Cr": 3.0}, "chief_couplings": [{"pair": "Cr–Cr", "distance_Å": 6.69, "neighbours": 6, "J_meV": 0.03}, {"pair": "Cr–Cr", "distance_Å": 7.5, "neighbours": 6, "J_meV": 0.03}]}, "structure": {"cell": {"a": 6.688, "c": 12.854}, "sites": [["K", "2b", 0, 0, 0], ["Ca", "2c", "1/3", "2/3", 0.25], ["Cr", "2d", "2/3", "1/3", 0.25], ["Cl", "12i", 0.0398, 0.3871, 0.642]], "relaxed_in": "r²SCAN+U+rVV10 (U = 1 eV on Cr)", "starting_structure": "a calculated one from the Alexandria database"}, "ground_state": {"method": "r²SCAN+U+rVV10", "program": "dft", "energy_above_hull_meV_per_atom": 28, "magnetic_order": "ferromagnetic", "kind_of_order_is_decided_in_this_method": false}, "notes_on_the_results": {"notes": ["They are fitted to E = −Σ J e·e over pairs of unit vectors, so a positive J favours parallel spins. There are 2 couplings, out to 7.5 Å, which take in those of longer bonds. The fit misses the energies by 0.00 meV per spin, where those energies span 0.22 meV per spin.", "All of one atom's couplings add up to: Cr +0.33 meV.", "In the model this order is stable against every small turn, so no spiral, canting or other order lies lower.", "The magnons are from linear spin-wave theory without anisotropy. Their stiffness is the geometric mean of three principal values that run from 1.6 to 2.4 meV Å².", "The remaining notes are on the crystal's structure and ground state.", "The magnetic order is undecided, since the lowest states are too close to rank with confidence."]}, "run_times": {"this_property": ["r²SCAN+U+rVV10 single point, 2 runs (18 atoms, 32 k-points, spin-polarised): 27 to 32 s each on 4 vCPUs (Intel Xeon).", "r²SCAN+U+rVV10 single point, 7 runs (36 atoms, spin-polarised): from 7 s (16 k-points) to 12 s (12 k-points) on 16 vCPUs (AMD EPYC), summing to 61 s.", "UppASD, classical Heisenberg Monte Carlo temperature scan with the model's ground state and spin waves (2 spins and 12 couplings per cell, supercells of some thousands of spins): 27 s on 16 vCPUs (AMD EPYC).", "Together these used 27 vCPU-minutes."]}}